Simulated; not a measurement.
{"material": "amorphous Si₅₈B₃₆Zr₆ oxide", "family": "silicate glasses and oxynitrides", "design": {"base": "Si", "second": "B", "second_percent": 36, "third": "Zr", "third_percent": 6, "fourth": null, "fourth_percent": 0, "nitrogen": 0}, "nominal_atomic_percent": {"B": 12.77, "O": 64.54, "Si": 20.57, "Zr": 2.13}, "method": "One cell of this glass, which learned potentials quenched from the melt and DFT then relaxed. One cell's values scatter about the glass's. Springs kept the hot anions from pairing. So fast a quench leaves more disorder than a real glass has, and the composition may really crystallise or unmix. VASP then calculated the cells in r²SCAN+rVV10 at one k-point, without spin. A cell counts as relaxed if no force is over 0.15 eV/Å. A learned potential proposes how the ions follow a strain or a field, and directions in which it slides are pinned. That can leave one cell's modulus a fifth too high. The moduli are Voigt's averages, an upper bound. Neighbours are counted within 1.32 times the cation's usual distance to its three nearest anions, and their means are over the cations. The mean bond length averages each kind of bond's median. The formation energy is from the elements' crystals and molecules, whose runs had their own cutoff and k-meshes, with no correction. The electrons' responses are plain r²SCAN's. The spectrum is of independent electrons on a finer mesh, with the empty bands raised by HSE06's shift. Tauc's line is fitted where α is 30,000 to 100,000 per cm, and no gap is given where it ends well below the cells' lowest transitions. The index is at 633 nm, from ε∞ in a finite field, with that spectrum's dispersion.", "check_against_measurements": {"summary": "Against measurements on dense films and bulk glasses of oxides and oxynitrides, this method's mean error, and its root-mean-square error in a change, were: density 1% low and 5% (45 cases); Young's modulus 18% low and 21% (29 cases); index 1% high and 3% (34 cases); dielectric constant κ 3% low and 37% (76 cases); Tauc gap 13% low and 23% (31 cases, and 1 with no value). Over amorphous materials of all sorts, they were 1% high and 2% for 50 bond lengths, and 1% high and 13% for 53 coordination numbers. No formation energy or thermal conductivity was compared.", "properties": {"density": {"bar": "met", "least_change_taken_as_resolved": "12%"}, "Young's modulus": {"bar": "missed, with an error in a change of 21% (23% among films), against a bar of 11% and 64% for predicting no change", "least_change_taken_as_resolved": "26%"}, "refractive index": {"bar": "missed, with an error in a change of 4.1% among films, against a bar of 3.5% and 19% for predicting no change", "least_change_taken_as_resolved": "7%"}, "dielectric constant κ": {"bar": "missed, with an error in a change of 37% (45% among films), against a bar of 15% and 90% for predicting no change", "least_change_taken_as_resolved": "57%"}, "Tauc gap": {"bar": "missed, with an error in a change of 23%, against a bar of 9% and 39% for predicting no change", "least_change_taken_as_resolved": "26%"}, "mean bond length": {"bar": "missed, with an error in a change of 2.7% among films, against a bar of 2% and 22% for predicting no change", "least_change_taken_as_resolved": "4%"}, "mean coordination number": {"bar": "missed, with an error in a change of 13% (15% among films), against a bar of 10% and 69% for predicting no change", "least_change_taken_as_resolved": "17%"}}}, "atoms_in_the_cell": {"B": 12, "O": 62, "Si": 20, "Zr": 2}, "density_g_per_cm3": 2.441, "youngs_modulus_gpa": 50.934, "mean_coordination": 3.647, "mean_bond_length_angstrom": 1.574, "formation_energy_ev_per_atom": -2.845, "static_dielectric_constant": 4.567, "refractive_index": 1.536, "bulk_modulus_gpa": 30.708, "shear_modulus_gpa": 20.814, "electronic_dielectric_constant": 2.331, "hse06_gap_between_levels_at_gamma_ev": 7.247, "failures": [], "structure_from_the_learned_potential": {"cubic_cell_side_angstrom": 10.827, "positions_angstrom": {"B": [[2.572, 0.479, 4.389], [5.909, 9.96, 4.105], [5.875, 3.368, 7.742], [7.97, 0.944, 9.862], [1.184, 10.353, 0.702], [6.159, 7.178, 6.409], [7.073, 3.125, 3.641], [7.918, 7.753, 2.657], [3.595, 6.459, 1.036], [5.451, 3.125, 1.799], [8.324, 10.164, 3.477], [3.498, 6.084, 8.727]], "O": [[3.58, 0.747, 3.754], [5.152, 9.025, 3.414], [2.74, 6.608, 9.702], [10.671, 2.213, 10.777], [8.232, 7.069, 1.518], [3.008, 5.114, 7.898], [8.92, 0.721, 8.913], [2.096, 2.582, 9.424], [6.553, 4.24, 4.252], [2.998, 5.198, 1.002], [1.49, 0.206, 5.066], [4.538, 2.984, 7.592], [0.521, 6.587, 1.41], [6.974, 7.072, 9.983], [1.729, 10.702, 10.345], [7.839, 4.77, 0.125], [4.794, 6.56, 8.667], [6.558, 2.676, 2.473], [6.612, 5.909, 6.519], [8.038, 10.434, 6.672], [2.369, 6.586, 5.195], [0.506, 7.564, 8.771], [5.159, 8.905, 10.02], [4.867, 6.622, 0.549], [10.763, 2.559, 8.002], [6.696, 8.228, 7.093], [1.747, 2.952, 1.559], [4.391, 6.287, 3.451], [8.706, 4.873, 5.494], [1.223, 8.683, 6.101], [7.154, 10.731, 10.269], [9.307, 6.567, 7.379], [4.607, 0.637, 10.074], [10.268, 2.359, 2.676], [4.257, 3.293, 2.402], [3.98, 4.559, 5.538], [2.946, 7.534, 1.576], [5.586, 3.393, 0.476], [0.212, 4.669, 6.471], [10.499, 2.265, 5.334], [8.138, 2.497, 4.215], [2.425, 10.674, 7.473], [10.624, 10.63, 7.096], [9.433, 6.725, 10.044], [5.693, 10.147, 5.448], [0.334, 4.525, 9.715], [9.094, 8.968, 8.549], [10.53, 6.795, 5.065], [0.948, 9.042, 0.958], [7.827, 2.192, 10.385], [2.089, 2.954, 6.517], [8.613, 8.899, 2.984], [5.774, 10.519, 8.022], [5.189, 7.448, 5.493], [6.952, 7.212, 3.486], [9.346, 0.186, 3.846], [1.222, 8.239, 3.487], [0.817, 0.447, 1.642], [6.717, 3.349, 6.673], [6.357, 3.79, 8.933], [7.012, 10.561, 3.555], [2.347, 4.647, 3.476]], "Si": [[7.135, 4.603, 5.73], [3.305, 5.527, 4.434], [0.441, 2.011, 1.454], [9.754, 7.512, 8.602], [9.896, 5.744, 6.118], [5.701, 10.377, 9.649], [6.929, 3.528, 10.415], [1.119, 7.57, 4.952], [5.398, 7.487, 3.888], [0.518, 2.957, 9.484], [9.203, 10.4, 7.806], [9.58, 1.804, 4.043], [1.378, 7.837, 1.938], [0.439, 3.07, 6.535], [2.837, 3.991, 2.079], [1.243, 10.232, 6.497], [3.368, 3.9, 6.89], [6.532, 9.83, 6.78], [8.083, 6.371, 0.077], [5.388, 7.309, 10.002]], "Zr": [[0.87, 6.278, 10.285], [2.888, 0.831, 9.135]]}}, "structure_relaxed_by_dft": {"cubic_cell_side_angstrom": 10.828, "positions_angstrom": {"B": [[2.598, 0.474, 4.385], [5.9, 9.963, 4.103], [5.888, 3.355, 7.739], [7.976, 0.943, 9.869], [1.176, 10.347, 0.684], [6.145, 7.176, 6.421], [7.075, 3.12, 3.648], [7.922, 7.744, 2.678], [3.591, 6.457, 1.035], [5.456, 3.118, 1.801], [8.329, 10.155, 3.487], [3.508, 6.078, 8.723]], "O": [[3.605, 0.732, 3.743], [5.131, 9.025, 3.419], [2.742, 6.594, 9.702], [10.667, 2.224, 10.776], [8.219, 7.056, 1.534], [3.024, 5.103, 7.894], [8.921, 0.727, 8.91], [2.1, 2.591, 9.428], [6.55, 4.243, 4.251], [3.005, 5.19, 1.01], [1.511, 0.211, 5.057], [4.549, 2.972, 7.577], [0.499, 6.581, 1.428], [6.98, 7.089, 9.996], [1.713, 10.699, 10.319], [7.856, 4.778, 0.109], [4.804, 6.565, 8.667], [6.559, 2.666, 2.481], [6.594, 5.902, 6.526], [8.036, 10.44, 6.667], [2.364, 6.585, 5.196], [0.519, 7.566, 8.764], [5.15, 8.914, 10.021], [4.863, 6.632, 0.548], [10.763, 2.564, 8.003], [6.687, 8.235, 7.093], [1.74, 2.949, 1.563], [4.383, 6.289, 3.447], [8.699, 4.899, 5.48], [1.218, 8.692, 6.098], [7.157, 10.728, 10.271], [9.311, 6.56, 7.39], [4.609, 0.655, 10.087], [10.257, 2.347, 2.673], [4.251, 3.268, 2.396], [3.987, 4.559, 5.534], [2.925, 7.528, 1.565], [5.604, 3.425, 0.486], [0.21, 4.671, 6.469], [10.509, 2.26, 5.336], [8.143, 2.501, 4.229], [2.433, 10.684, 7.465], [10.629, 10.649, 7.084], [9.438, 6.744, 10.051], [5.689, 10.154, 5.449], [0.332, 4.54, 9.708], [9.111, 8.977, 8.54], [10.529, 6.804, 5.068], [0.938, 9.034, 0.945], [7.83, 2.188, 10.401], [2.09, 2.952, 6.514], [8.626, 8.885, 3.007], [5.773, 10.529, 8.03], [5.171, 7.443, 5.501], [6.946, 7.222, 3.51], [9.346, 0.181, 3.866], [1.226, 8.245, 3.488], [0.823, 0.446, 1.628], [6.739, 3.348, 6.672], [6.364, 3.767, 8.933], [7.012, 10.547, 3.55], [2.347, 4.637, 3.481]], "Si": [[7.133, 4.608, 5.729], [3.304, 5.527, 4.435], [0.435, 2.01, 1.452], [9.763, 7.519, 8.602], [9.895, 5.75, 6.118], [5.699, 10.385, 9.659], [6.944, 3.532, 10.414], [1.118, 7.576, 4.952], [5.386, 7.489, 3.896], [0.52, 2.968, 9.485], [9.206, 10.412, 7.797], [9.58, 1.799, 4.05], [1.361, 7.836, 1.939], [0.441, 3.072, 6.535], [2.837, 3.98, 2.082], [1.247, 10.242, 6.489], [3.378, 3.891, 6.885], [6.527, 9.84, 6.783], [8.089, 6.381, 0.083], [5.393, 7.318, 10.005]], "Zr": [[0.873, 6.294, 10.294], [2.896, 0.835, 9.133]]}}, "run_times": ["melt and quench on the learned potential PET-MAD-S 1.6 (with VASP's single points, to correct its pressure), 6 runs (96 to 104 atoms): 6,423 to 8,029 s each on 4 vCPUs (AMD EPYC).", "r²SCAN+rVV10 relaxation in VASP, 6 runs (96 to 104 atoms): 224 to 1,095 s each on 16 vCPUs (AMD EPYC, Intel Xeon).", "r²SCAN response to a field in VASP, 4 runs (96 to 104 atoms): 953 to 1,953 s each on 16 vCPUs (AMD EPYC, Intel Xeon).", "r²SCAN response to a field in VASP (again, by damped steps, as the Born charges had missed their sum rule), 4 runs (96 to 104 atoms): 841 to 2,692 s each on 16 vCPUs (AMD EPYC, Intel Xeon).", "r²SCAN+rVV10 force constants in VASP, 4 runs (96 to 104 atoms): 368 to 4,796 s each on 16 vCPUs (AMD EPYC, Intel Xeon).", "r²SCAN+rVV10 elastic constants in VASP, 6 runs (96 to 104 atoms): 747 to 1,231 s each on 16 vCPUs (AMD EPYC).", "HSE06 levels in VASP, 4 runs (96 to 104 atoms): 94 to 221 s each on 16 vCPUs (AMD EPYC, Intel Xeon).", "r²SCAN optical spectrum in VASP, 4 runs (96 to 104 atoms): 327 to 722 s each on 16 vCPUs (AMD EPYC, Intel Xeon)."]}